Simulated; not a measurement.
{"formula": "SrLaFeSnO6", "space_group": "Pc", "property": "Mössbauer parameters", "of": {"nucleus": "119Sn"}, "method": {"name": "r²SCAN", "program": "dft", "known_error": "In our tests its isomer shifts missed 27 measured ones by 0.12 mm/s on average, and its splittings were typically a quarter off, and too large for tin(II)."}, "notes": ["Those differ slightly, which adds to the error of any difference between the runs, and can by itself fail a check.", "The parameters are for atoms at rest. Velocities are for the γ ray of 23.87 keV. They are calculated without the U, on the structure and in the magnetic order that r²SCAN+U gave. The splitting has the sign of eQVzz, for the excited level's tabulated quadrupole moment Q of −132 mb (Stone, IAEA, INDC(NDS)-0833, 2021).", "The hyperfine field rests on the calculated magnetic order, leaves out its orbital and dipolar parts, and isn't given as a value. At Sb in Pd₂MnSb it was 15% too large (Phys. Rev. C 13, OSTI 7362589).", "The isomer shift is against CaSnO₃ or SnO₂, from the density at the nucleus by a straight line that is fitted to the measured shifts of 27 sites. How well it ranks similar crystals hasn't been tested.", "Spin–orbit coupling is left out, which can move the gradients at and beside Sn. In our tests it moved some heavy elements' by next to nothing, and Bi's in Bi₂Se₃ by over half.", "The gradients are those of the magnetic state, whose order, uneven filling of the orbitals or slight distortion can give a site a gradient or an asymmetry that the structure's symmetry forbids.", "The remaining notes are on the crystal's structure and ground state.", "In our tests on oxides, the gap in r²SCAN with a U missed measured ones by 0.5 eV on average, and was about as often too wide as too narrow.", "r²SCAN+U can choose the wrong magnetic order, or give one to a crystal that really has none."], "structure": {"cell": {"a": 5.644, "b": 5.68, "c": 9.771, "beta": 125.16}, "sites": [["Sr", "2a", 0, 0.2231, 0], ["La", "2a", 0.4846, 0.2874, 0.4993], ["Fe", "2a", 0.2445, 0.2481, 0.7504], ["Sn", "2a", 0.7441, 0.2466, 0.2498], ["O", "2a", 0.0064, 0.4708, 0.7877], ["O", "2a", 0.0783, 0.0371, 0.292], ["O", "2a", 0.4264, 0.4731, 0.2117], ["O", "2a", 0.4906, 0.0421, 0.7078], ["O", "2a", 0.5586, 0.2707, 0.9974], ["O", "2a", 0.9128, 0.236, 0.5016]], "relaxed_in": "r²SCAN+U (U = 2.5 eV on Fe)", "starting_structure": "a calculated one from the Materials Project"}, "values": {"sites": {"Sn": {"isomer_shift_mm_per_s": 0.17, "quadrupole_splitting_mm_per_s": -0.08, "Vzz_1e21_V_per_m2": 0.94, "asymmetry": 0.68, "Vzz_axis": "at 54° to its shortest bond (to O)", "contact_hyperfine_field_T": null}}}, "ground_state": {"method": "r²SCAN+U", "program": "dft", "energy_above_hull_meV_per_atom": 24, "magnetic_order": "antiferromagnetic"}, "notes_on_the_results": {"notes": ["At Sn the calculation gives a contact hyperfine field of size 1.0 T.", "By Löwdin's projections, Sn's valence shell holds 0.77 s and 1.53 p electrons, of which the p orbital along the axis of Vzz holds 0.51 electrons, and the two across it 0.51 each on average. These counts move charge from anions to cations, so they compare only between sites with like neighbours, and to about 0.03 electron. In our tests an imbalance of under 0.2 electron followed the gradient poorly. In a few test crystals an s electron was worth about +3.6 mm/s of shift, and a p electron −0.4."]}, "run_times": {"this_property": ["r²SCAN single point, 2 runs (40 atoms, spin-polarised): 17 s (16 k-points) and 80 s (75 k-points) on 16 vCPUs (AMD EPYC).", "r²SCAN single point with electric field gradients (40 atoms, 75 k-points, spin-polarised): 1.8 min on 16 vCPUs (AMD EPYC).", "r²SCAN single point (40 atoms, 75 k-points, spin-polarised): 2.0 min on 16 vCPUs (AMD EPYC).", "Together these used 87 vCPU-minutes."]}}